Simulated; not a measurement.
{"formula": "LaIrPdGe2", "space_group": "P4/nmm", "property": "relaxed structure and formation energy", "method": {"name": "r²SCAN", "program": "dft", "known_error": "On alloys and other crystals with few anions or none in our tests, it missed measured formation enthalpies by 0.05 eV per atom and volumes by 1.5% on average. Its competing phases and elements may have used any of our builds. Put on one zero, their energies agreed within 0.13 meV per atom in nine of ten, but about one magnetic run in fifty ended in another state."}, "notes": ["A learned potential took the relaxation's first steps, and DFT finished it. No distortion of lower symmetry was looked for, except any that an order of spins or orbitals brings, so the crystal may be unstable against one.", "The values with spin–orbit coupling rest on a further run, with no atom moved. All the others leave it out.", "The hull is built from a list of measured and predicted phases of these elements, in the same method. Most of those were relaxed by a learned potential and then loosely by DFT, which in a few left the potential's cell as it was.", "In our tests the cohesive energies of 22 transition metals missed by 0.4 eV per atom on average, and a compound carries its elements' errors in proportion.", "The states at the Fermi level are averaged over about 0.1 eV.", "A label such as Ge1 counts that element's sites, in the structure's order.", "The formation energy is relative to double hcp La, fcc Ir, fcc Pd (ferromagnetic in r²SCAN, unlike the real metal; the moments lower that metal by about 10 meV per Pd atom) and diamond Ge."], "structure": {"origin_choice": 2, "cell": {"a": 4.267, "c": 10.424}, "sites": [["La", "2c", 0.25, 0.25, 0.252], ["Ir", "2a", 0.75, 0.25, 0], ["Pd", "2c", 0.25, 0.25, 0.6328], ["Ge", "2b", 0.75, 0.25, 0.5], ["Ge", "2c", 0.25, 0.25, 0.8747]], "relaxed_in": "r²SCAN", "before_relaxation": {"source": "a guess, made by putting other elements into a known structure and scaling its cell", "space_group": "P4/nmm", "origin_choice": 2, "cell": {"a": 4.297, "c": 10.377}, "sites": [["La", "2c", 0.25, 0.25, 0.2519], ["Ir", "2a", 0.75, 0.25, 0], ["Pd", "2c", 0.25, 0.25, 0.6318], ["Ge", "2b", 0.75, 0.25, 0.5], ["Ge", "2c", 0.25, 0.25, 0.8732]]}}, "values": {"formation_energy_eV_per_atom": -0.88, "energy_above_hull_meV_per_atom": 9, "cohesive_energy_eV_per_atom": 5.46, "band_gap_eV": 0.0, "states_at_fermi_level_per_eV_per_atom": 0.38, "unenhanced_sommerfeld_coefficient_mJ_per_K2_per_mol_of_atoms": 0.89, "density_g_per_cm3": 10.2, "volume_Å3_per_atom": 18.98, "magnetic_order": "none", "formation_energy_with_spin_orbit_eV_per_atom": -0.871, "band_gap_with_spin_orbit_eV": 0.0, "states_at_fermi_level_with_spin_orbit_per_eV_per_atom": 0.38, "dimensions_of_bonding": 3, "is_polar": false, "nearest_neighbours_Å": {"Ir–Ge": 2.5, "Pd–Ge": 2.52, "La–Pd": 3.25}, "neighbours": {"La": "4 Pd at 3.25 Å, 8 Ge (4 at 3.29 and 4 at 3.35 Å) and 4 Ir at 3.38 Å [1 more Ge at 3.93 Å]", "Ir": "4 Ge at 2.50 Å, 4 Ir at 3.02 Å and 4 La at 3.38 Å", "Pd": "5 Ge (1 at 2.52 and 4 at 2.54 Å) and 4 La at 3.25 Å", "Ge1": "4 Pd at 2.54 Å, 4 Ge at 3.02 Å and 4 La at 3.35 Å [distorted cuboctahedron]", "Ge2": "4 Ir at 2.50 Å, 1 Pd at 2.52 Å and 4 La at 3.29 Å [1 more La at 3.93 Å]"}, "lowest_mixture_of_other_formulas": [{"formula": "La2IrPd3Ge4", "space_group": "P4mm", "share_of_atoms": 0.667, "formation_energy_eV_per_atom": -0.883, "structure_is_from": "the Materials Project"}, {"formula": "LaIr2Ge2", "space_group": "P4/nmm", "share_of_atoms": 0.333, "formation_energy_eV_per_atom": -0.869, "structure_is_from": "the Materials Project"}], "energy_above_that_mixture_meV_per_atom": -2}, "notes_on_the_results": {"notes": ["The crystal lies 9 meV per atom above another structure of this formula, one from OQMD in space group P4/nmm too but with its atoms arranged differently. That structure has a formation energy of −0.890 eV per atom and 19.2 Å³ per atom, and is listed with 10 atoms in its primitive cell. On its own mesh of k-points, that structure's gap is zero in r²SCAN.", "No lower state came from starting with parallel or opposed spins."]}, "run_times": {"relaxation_and_ground_state": ["The learned potential PET-MAD, first guess at the structure, which DFT may not use (10 atoms): 18 s on 4 vCPUs (AMD EPYC).", "r²SCAN single point, 8 runs (10 atoms): from 8 s (192 k-points, light settings) to 61 s (486 k-points) on 4 vCPUs, summing to 3.1 min.", "r²SCAN single point, 4 runs (20 atoms, spin-polarised, light settings): from 12 s (98 k-points) to 20 s (96 k-points) on 16 vCPUs (AMD EPYC), summing to 59 s.", "r²SCAN relaxation (10 atoms, 196 k-points, 5 steps): 22 s on 4 vCPUs (AMD EPYC).", "r²SCAN relaxation (10 atoms, 486 k-points, 5 steps): 12 s on 16 vCPUs (AMD EPYC).", "r²SCAN single point with band energies (10 atoms, 256 k-points, bands at 126 k-points): 11 s on 16 vCPUs (AMD EPYC).", "r²SCAN single point with density of states (10 atoms, 147 k-points, 1,176-point k-mesh for the density of states): 15 s on 4 vCPUs (AMD EPYC).", "r²SCAN+SOC single point with density of states (10 atoms, 147 k-points, 1,176-point k-mesh for the density of states): 23 s on 16 vCPUs (AMD EPYC).", "Together these used 44 vCPU-minutes."]}}